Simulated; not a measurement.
{"formula": "ZnGaAsS", "space_group": "R3m", "property": "point defect", "of": {"defect": "As vacancy"}, "method": {"name": "HSE06 supercell at one k-point, with the atoms held where r²SCAN left them after a search in PBEsol, and corrected for its size", "program": "VASP 6.6.1, with our DFT code for the band gap and the permittivities, and pydefect 0.10.1 for the correction", "known_error": "Seven anion vacancies' levels were 0.5 eV from measured ones on average."}, "notes": ["Charges from +3 to −3 were calculated, in a supercell of 48 atoms whose images lie 10.4 Å apart. There, at one mean-value k-point, away from Γ, VASP relaxed 19 defect structures with PBEsol, and then, with r²SCAN, the best at each charge that the defect held. A relaxation stops, often at its first step in the second functional, once it is predicted to gain under 4 meV more in the first or 8 meV in the second, and that gain is counted. One that runs out of steps may have up to 50 meV left. The size correction (after Kumagai and Oba) uses a static permittivity of 10.7 to 11.1 by axis.", "Only the nearest neighbours are listed, so longer bonds may be left out.", "The remaining notes are on the crystal's structure and ground state.", "The gap in r²SCAN is typically 20 to 30% too narrow, by our tests."], "caution": "Some of these results are doubtful; see the notes after them.", "values": {"host_band_gap_eV": 1.92, "stable_charges": [3, 1, -1, -2], "further_charges_may_be_stable": true, "transition_levels": [{"charges": "+3/+1", "above_valence_band_eV": 0.07, "below_conduction_band_eV": 1.85}, {"charges": "+1/-1", "above_valence_band_eV": 0.89, "below_conduction_band_eV": 1.03}, {"charges": "-1/-2", "above_valence_band_eV": 1.87, "below_conduction_band_eV": 0.05}]}, "structure": {"cell": {"a": 3.922, "c": 19.163}, "sites": [["Zn", "3a", 0, 0, 0], ["Ga", "3a", 0, 0, 0.4974], ["As", "3a", 0, 0, 0.8732], ["S", "3a", 0, 0, 0.3748]], "relaxed_in": "r²SCAN", "starting_structure": "a calculated one, made by putting other elements into a structure from the Materials Project or the Crystallography Open Database and relaxing it with the learned potential PET-OMat"}, "ground_state": {"method": "r²SCAN", "program": "our DFT code", "energy_above_hull_meV_per_atom": 40, "magnetic_order": "none"}, "notes_on_the_results": {"notes": ["VASP then ran HSE06 on seven of the defect's structures and on the perfect cell, with the atoms held. Those are the states that were stable in r²SCAN or might become so, and the hybrid hasn't tested any other charge. The valence-band top is the perfect cell's highest level, moved by r²SCAN's step from its k-point to the true top, and the gap of 1.9 eV is HSE06's by our DFT code.", "As the Fermi level rises through the gap, the defect's charge goes from +3 to +1, then −1, then −2. (+3/+1) lies 0.07 eV above the valence-band top and 1.85 eV below the conduction-band bottom. It takes more than one electron at once (negative U), and there the charge +2 lies 0.33 eV higher. (+1/−1) lies 0.89 eV above the valence-band top and 1.03 eV below the conduction-band bottom. It takes more than one electron at once, but there the charge 0 lies 0.01 eV higher, so near that a negative U isn't shown. (−1/−2) lies 1.87 eV above the valence-band top and 0.05 eV below the conduction-band bottom.", "Counting from the valence-band top, the study from r²SCAN's energies, in the same gap, has (+1/0) at 0.75 eV; (0/−1) at 0.78 eV; (−1/−2) at 1.68 eV; (−2/−3) at 1.83 eV.", "At a charge of +3, its 3 nearest Ga (at first 2.41 Å away) move about 0.5 Å outwards, and its nearest Zn (at first 2.43 Å away) moves about 0.65 Å outwards. At a charge of +1, its 3 nearest Ga (at first 2.41 Å away) move by up to 0.5 Å outwards and 0.4 Å inwards, and its nearest Zn (at first 2.43 Å away) moves about 0.6 Å outwards. At a charge of −1, one Ga atom nearby moves 1.0 Å towards the site, and then has 1 S at 2.46 Å, 2 Ga at 2.65 Å and 2 As at 2.69 Å. At a charge of −2, with one unpaired electron and 49% of the atoms' spin on one Zn and one Ga, one Ga atom nearby moves 1.5 Å towards the site, and then has 2 Ga at 2.54 Å, 1 Zn at 2.72 Å and 2 As at 2.84 Å.", "That near the valence-band top, and at so high a charge, (+3/+1) may not lie in the gap at all, given the error of the correction for the cell's size. That near the conduction-band bottom, and at so high a charge, (−1/−2) may not lie in the gap at all, given the error of the correction for the cell's size.", "The study in r²SCAN has these doubts, which the hybrid hasn't tested. With the Fermi level at the valence-band top, S on As's site and a distant vacancy of S together cost 1.0 eV less, so there this vacancy may turn into such a pair."]}, "run_times": {"this_property": ["Our DFT code, r²SCAN single point (4 atoms, 108 k-points): 7 s on 4 vCPUs (Intel Xeon).", "Our DFT code, HSE06 single point with band energies (4 atoms, 196 k-points, bands at 1 k-point): 32 s on 16 vCPUs (AMD EPYC).", "Our DFT code, r²SCAN single point with band energies (4 atoms, 256 k-points, bands at 4 k-points): 6 s on 4 vCPUs (AMD EPYC).", "Our DFT code, r²SCAN DFPT Γ-point phonons, permittivity and Born charges with their ground state (4 atoms, 256 k-points, 864-point k-mesh for the density and further k-points of its own for the field's response): 91 s on 4 vCPUs (AMD EPYC).", "pydefect, finite-size charge corrections, 28 runs: 1 to 3 s each on 4 vCPUs (AMD EPYC), summing to 61 s.", "Its runs, timed or not, include those on the perfect crystal, and the semilocal search for the defect's structures."]}}